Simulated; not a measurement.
{"formula": "Tm2Ti2O7", "space_group": "Fd-3m", "property": "point defect", "of": {"defect": "interstitial Ti"}, "method": {"name": "DD-RSH-CAM supercell at one k-point, with the atoms held where r²SCAN left them after a search in PBEsol, and corrected for its size", "program": "VASP 6.6.1, with our DFT code for the band gap and the permittivities, and pydefect 0.10.1 for the correction"}, "notes": ["Charges from +4 to −4 were calculated, in a supercell of 88 atoms whose images lie 10.0 Å apart. There, at one mean-value k-point, away from Γ, VASP relaxed 24 defect structures with PBEsol, and then, with r²SCAN, the best at each charge that the defect held. A relaxation stops, often at its first step in the second functional, once it is predicted to gain under 4 meV more in the first or 8 meV in the second, and that gain is counted. One that runs out of steps may have up to 50 meV left. The size correction (after Kumagai and Oba) uses a static permittivity of over 200.", "Where Ti has a partly filled d or f shell, its levels are less sure, since its structures and spins come from semilocal functionals, and a hybrid too can misplace such a shell.", "Each charge's spin was chosen at a k-point that splits degenerate levels, and in PBEsol unless another came close there, so a higher one may be the true one. Only its likeliest places were calculated, so a lower one may have been missed. Only the nearest neighbours are listed, so longer bonds may be left out.", "The remaining notes are on the crystal's structure and ground state.", "A real form can lie above another if it is made at high pressure or temperature. DFT can also misrank two forms, as r²SCAN puts rutile above anatase, and hcp Co above bcc.", "Tm is calculated as trivalent, with its 4f electrons held in the core, so their moment and levels are left out. Its PAW file is pslibrary's, regenerated with an added f projector that was set by agreement with VASP.", "Tm's empty 4f level may really lie below the conduction band, and narrow the gap.", "The gap in r²SCAN is usually too narrow, unless a real 4f level lies inside it."], "caution": "Some of these results are doubtful; see the notes after them.", "values": {"host_band_gap_eV": 5.45, "stable_charges": null, "transition_levels": [{"charges": "+4/+3", "above_valence_band_eV": 3.44, "below_conduction_band_eV": 2.01}, {"charges": "+3/+2", "above_valence_band_eV": 4.1, "below_conduction_band_eV": 1.35}, {"charges": "+2/+1", "above_valence_band_eV": 4.49, "below_conduction_band_eV": 0.96}, {"charges": "+1/-3", "above_valence_band_eV": null, "below_conduction_band_eV": null}, {"charges": "-3/-4", "above_valence_band_eV": null, "below_conduction_band_eV": null}]}, "structure": {"origin_choice": 2, "cell": {"a": 9.996}, "sites": [["Tm", "16c", 0, 0, 0], ["Ti", "16d", 0.5, 0.5, 0.5], ["O", "8a", 0.125, 0.125, 0.125], ["O", "48f", 0.4176, 0.125, 0.125]], "relaxed_in": "r²SCAN", "starting_structure": "a calculated one from the Materials Project"}, "ground_state": {"method": "r²SCAN", "program": "our DFT code", "energy_above_hull_meV_per_atom": 16, "magnetic_order_without_4f_moments": "none"}, "notes_on_the_results": {"notes": ["VASP then ran DD-RSH-CAM on nine of the defect's structures and on the perfect cell, with the atoms held. Those are the states that were stable in r²SCAN or might become so, with any other spin that lay lowest in PBEsol but that neither of the two could hold, and the hybrid hasn't tested any other charge. The valence-band top is the perfect cell's highest level, moved by r²SCAN's step from its k-point to the true top, and the gap of 5.5 eV is DD-RSH-CAM's by our DFT code. The 4f electrons of Tm are held in the core, so any band edge, level or trapping that they would bring is left out. DD-RSH-CAM's share of exact exchange falls from 100% at short range to 19% at long range, which is the inverse of the crystal's electronic permittivity, and is half way between at 0.3 Å. Where a band edge is made of d levels whose shell isn't full, DD-RSH-CAM's gap can be far too wide: by 1 to 3 eV in the monoxides from MnO to NiO (Liu et al., 2020, J. Phys.: Condens. Matter 32, 015502). In our tests it is 0.7 eV too wide in TiO₂, whose shell is empty, and in LiCoO₂, whose cobalt has no moment, it is 6.5 eV where HSE06 gives 4.2.", "The study in r²SCAN has these doubts. The closed shell at a charge of −2 came out unstable beside a stable open one, from whose structure it wasn't started. So a lower form or spin of it may have been missed, and its energy and levels aren't settled. The hybrid ran only on its structures, so a level beside a charge of −2 isn't settled here either.", "As the Fermi level rises through the gap, the defect's charge seems to go from +4 to +3, then +2, then +1, then −3, then −4. (+4/+3) lies 3.44 eV above the valence-band top and 2.01 eV below the conduction-band bottom. (+3/+2) lies 4.10 eV above the valence-band top and 1.35 eV below the conduction-band bottom. (+2/+1) lies 4.49 eV above the valence-band top and 0.96 eV below the conduction-band bottom. (+1/−3) isn't settled: at a charge of 0, a further electron may well be held like the one before it, but this method can't show by how much. Whatever that state's energy, the charges +1 and −1 cross 4.91 eV above the valence-band top and 0.54 eV below the conduction-band bottom, so the donor level is at least that deep. The charge of −3 may not be stable at all, since the state at a charge of 0 may lie lower. (−3/−4) isn't settled, and came out 5.02 eV above the valence-band top and 0.43 eV below the conduction-band bottom.", "Counting from the valence-band top, the study from r²SCAN's energies, in HSE06's gap of 4.4 eV, has (+4/+3) at 3.18 eV; (+3/+2) at 3.32 eV; (+2/−3) at 3.49 eV; (−3/−4) at 3.64 eV. That puts (+4/+3) 1.23 eV, (+3/+2) 1.09 eV, (+2/−3) 0.92 eV and (−3/−4) 0.78 eV below HSE06's conduction-band bottom. Not all of that study's levels are settled.", "At a charge of +4, it has 7 O at 1.94 to 2.27 Å. At a charge of +3, with one unpaired electron and 86% of the atoms' spin on one Ti, it has 7 O at 1.99 to 2.21 Å. At a charge of +2, with two unpaired electrons and 73% of the atoms' spin on one Ti, it has 7 O at 2.03 to 2.23 Å. At a charge of +1, with one unpaired electron and 81% of the atoms' spin on two Ti, it has 7 O at 2.02 to 2.25 Å. At a charge of −3, with one unpaired electron and 57% of the atoms' spin on five Ti, it has 6 O at 1.98 to 2.04 Å.", "At a charge of +1, DD-RSH-CAM leaves a force of 1.8 eV/Å, net of any in the perfect cell, on an atom, so that state might gain up to some tenths of an eV by relaxing.", "These further numbers aren't settled. By DD-RSH-CAM's own states, at +4, +3, +2, +1, 0, −1, −2, −3 and −4, (+1/−3) lies 0.86 eV below the conduction-band bottom, and (+1/0) lies 0.34 eV inside the conduction band.", "The remaining notes are on the crystal's structure and ground state.", "The crystal lies 16 meV per atom above another structure of this formula, one from the Materials Project in space group P2_1."], "on_the_method": {"known_error": "This sort of defect wasn't checked systematically, but donors' levels deeper than 0.1 eV were 0.4 eV from measured ones on average, and anion vacancies' 0.2 eV."}}, "run_times": {"this_property": ["Our DFT code, r²SCAN DFPT permittivity and Born charges with their ground state (22 atoms, 4×4×4 k-mesh, 6×6×6 k-mesh for the field's response in a reduced basis): 2.2 min on 16 vCPUs (AMD EPYC).", "Our DFT code, RPA@r²SCAN dielectric matrix at one q-point with its ground state (22 atoms, 4 k-points, 1,042 empty bands, 150 eV screening cutoff): 22 s on 16 vCPUs (Intel Xeon).", "Our DFT code, DD-RSH-CAM single point (22 atoms, 3×3×3 k-mesh): 32 s on 16 vCPUs (Intel Xeon).", "Our DFT code, DD-RSH-CAM's screened stand-in single point with band energies (22 atoms, 3×3×3 k-mesh, bands at 1 k-point): 44 s on 16 vCPUs (Intel Xeon).", "Our DFT code, r²SCAN single point (22 atoms, 4×4×4 k-mesh): 8 s on 4 vCPUs (AMD EPYC).", "Our DFT code, HSE06 single point with band energies (22 atoms, 3×3×3 k-mesh, bands at 1 k-point): 32 s on 16 vCPUs (AMD EPYC).", "Our DFT code, r²SCAN single point with band energies (22 atoms, 4×4×4 k-mesh, bands at 4 k-points): 5 s on 4 vCPUs (AMD EPYC).", "Our DFT code, r²SCAN DFPT Γ-point phonons, permittivity and Born charges with their ground state (22 atoms, 4×4×4 k-mesh, 6×6×6 k-mesh for the field's response in a reduced basis): 6.0 min on 16 vCPUs (AMD EPYC).", "pydefect, finite-size charge corrections, 38 runs: 2 to 3 s each on 4 vCPUs, summing to 88 s.", "Its runs, timed or not, include those on the perfect crystal, and the semilocal search for the defect's structures."]}}